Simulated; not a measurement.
{"formula": "PbLu2Se4", "space_group": "Pnma", "property": "refractive index and optical absorption", "method": {"name": "r²SCAN with spin–orbit coupling, by independent particles, with the shift that would give HSE06's gap without the coupling, and without excitons, local fields or phonons", "program": "dft", "known_error": "In our tests it missed 15 measured gaps of compounds of Tl, Pb or Bi by 0.4 eV on average, mostly too low, and eight refractive indices were 4% too high."}, "notes": ["Each transition is smeared by 0.1 eV, which limits how well an onset is placed.", "The remaining notes are on the crystal's structure and ground state.", "Without spin–orbit coupling, the gap in r²SCAN+rVV10 of a compound of Pb, Bi or Po can be far wider than the real one, as it is in PbTe and Bi₂Te₃.", "With spin–orbit coupling a gap in r²SCAN+rVV10 is usually too narrow, so it needn't be nearer the real one than the gap without."], "caution": "The crystal's structure or ground state is in some doubt; see the notes after the results.", "values": {"refractive_index_at_long_wavelengths": 2.91, "electronic_permittivity": 8.46, "refractive_index_at_589_nm": 3.29, "refractive_index_at_589_nm_by_polarisation": {"along a": 3.29, "along b": 3.28, "along c": 3.31}, "birefringence_at_long_wavelengths": 0.022, "birefringence_at_589_nm": 0.027, "abbe_number": null, "onset_of_direct_absorption_at_1_per_μm_eV": 2.45, "onset_above_band_gap_eV": 0.44, "onset_of_direct_absorption_at_10_per_μm_eV": 2.78, "direct_absorption_at_589_nm_per_μm": 0, "efficiency_of_an_ideal_solar_cell_0.5_μm_thick_by_direct_absorption_percent": 11.6}, "structure": {"cell": {"a": 12.559, "b": 4.02, "c": 14.563}, "sites": [["Pb", "4c", 0.2536, 0.25, 0.1733], ["Lu", "4c", 0.057, 0.25, 0.3856], ["Lu", "4c", 0.0874, 0.25, 0.9081], ["Se", "4c", 0.0923, 0.25, 0.5729], ["Se", "4c", 0.2979, 0.25, 0.8356], ["Se", "4c", 0.3748, 0.25, 0.5366], ["Se", "4c", 0.4597, 0.25, 0.284]], "relaxed_in": "r²SCAN+rVV10", "starting_structure": "a calculated one from the Materials Project"}, "ground_state": {"method": "r²SCAN+rVV10", "program": "dft", "energy_above_hull_meV_per_atom": 4, "magnetic_order": "none"}, "notes_on_the_results": {"notes": ["Every transition is moved up by 0.40 eV, which without the coupling would make the least direct gap 2.60 eV, as in HSE06. The coupling narrows r²SCAN's least direct gap by 0.39 eV, to 1.82 eV, which the shift makes 2.21 eV. It narrows r²SCAN's band gap by 0.34 eV, and the same change turns the 2.35 eV in HSE06 into 2.01 eV.", "Some polarisation reaches 1 per μm at 2.41 eV, and at 2.52 eV all of them do, a spread of 0.11 eV. By axis, it is first reached at 2.52 eV along a, 2.43 eV along b and 2.41 eV along c.", "Up to 9 eV, the mean ε₂, smoothed by 0.1 eV, has a peak of 14 at 4.5 eV.", "The mean index rises by 0.5088 from 656 to 486 nm, for an Abbe number of 4.5, which doesn't count, since the crystal absorbs at or near those wavelengths.", "Sunlight (AM1.5G) offers 14.4 mA/cm² above the band gap of 2.01 eV, of which a film 500 nm thick on a mirror, with no reflection at its front, absorbs 7.5 by direct transitions. With only the radiative loss of a perfect absorber with that gap, a film's efficiency would be 11.6%.", "Without the coupling, by the same functional and shift, absorption would reach 1 per μm at 2.92 eV, which is 0.57 eV above its band gap of 2.35 eV; the index at 589 nm would be 3.12; a film's efficiency would be 5.0%.", "The remaining notes are on the crystal's structure and ground state.", "The ground state's band edges weren't searched for again with spin–orbit coupling, so its gap with that may be too wide."]}, "run_times": {"this_property": ["r²SCAN single point (28 atoms, 12 k-points): 30 s on 4 vCPUs (Intel Xeon).", "r²SCAN single point (28 atoms, 81 k-points): 38 s on 16 vCPUs (Intel Xeon).", "r²SCAN single point with band energies, 2 runs (28 atoms, 12 k-points): 29 s (bands at 15 k-points) and 33 s (bands at 46 k-points) on 16 vCPUs (Intel Xeon).", "r²SCAN single point with band energies (28 atoms, 12 k-points, bands at 7 k-points): 50 s on 4 vCPUs (Intel Xeon).", "HSE06 single point with band energies (28 atoms, 12 k-points, bands at 5 k-points): 77 s on 32 vCPUs (Intel Xeon).", "r²SCAN+SOC single point with band energies (28 atoms, 12 k-points, with a search for the band edges over many further k-points): 1.8 min on 16 vCPUs (Intel Xeon).", "r²SCAN+SOC single point with independent-particle optics (28 atoms, 48 k-points, 384-point k-mesh for the optics, 856 bands): 75 min on 16 vCPUs (Intel Xeon).", "r²SCAN single point with independent-particle optics (28 atoms, 48 k-points, 384-point k-mesh for the optics, 428 bands): 7.2 min on 16 vCPUs (Intel Xeon).", "r²SCAN single point with independent-particle optics (28 atoms, 24 k-points, 428 bands, k·p interpolation between the k-points): 16 min on 4 vCPUs (Intel Xeon).", "Together these used 25 vCPU-hours."]}}